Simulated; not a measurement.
{"material": "amorphous SiO₂/largely crystalline HfO₂ with an oxide layer of 75% Ba and 25% Cs", "family": "dipole layers between amorphous silica and largely crystalline hafnia", "design": {"dopant": "Ba", "codopant": "Cs", "share": 25}, "added_cations_1e14_per_cm2": {"Ba": 5.44, "Cs": 1.81}, "method": "Learned potentials made this structure. NEP89 quenched the two films, and PET-MAD relaxed them, and then, with every mass set to 25 u, melted the middle of the stack at 5000 K, held it at 3200 K for 4.5 ps, cooled it to 1400 K in 9 ps and then to 100 K, and relaxed it. r²SCAN at 500 eV (PAW, Γ point, dipole correction) then relaxed it for up to 12 steps, towards 0.12 eV/Å. Atoms tagged 0 stayed where the potentials put them, and those tagged 2 moved as one body. The undoped stacks' and crystalline oxides' values were calculated beforehand in the DFT code, with the same PAW files. A threshold shift is the vacuum step of a blank, which is the same stack with a layer of HfO₂, less this stack's.", "check_against_measurements": "This method missed its check: for six elements, differences between mean shifts were 0.32 V off, where 0.25 was allowed and predicting no change gives 0.44. That supports a large change's direction, and not its size. The other quantities are unchecked. No measured shift was compared for Ba. No measured shift was compared for Cs.", "limits": "There is no silicon channel, gate metal or fixed charge, and the layer was put at the interface by hand. The potentials have no explicit long-range electrostatics. PET-MAD's energies favour large dipoles more than r²SCAN's do, so it probably exaggerates differences between layers. The slab's free faces can set its gap. The melt's height is fixed by an assumed volume for each oxide, which the added thickness mostly repeats.", "note": "This is one small glass. Its step scatters from glass to glass by 0.6 to 1.2 V, depending on the layer, so only the mean of many is a prediction. A state's shares are as the DFT code divides it among the atoms, and another division would give other shares.", "zero_of_the_shifts": "The blank only adds HfO₂ to HfO₂, which should shift nothing, yet its vacuum step lies 0.26 ± 0.05 V from that of the stack with no layer, for an unknown cause. So the zero of these shifts is unsure by about that much, and those from the blank were mostly more negative than the measured ones.", "threshold_shift_of_all_cells_V": {"mean": -1.542, "standard_error": 0.089, "cells": 127, "mean_from_the_stack_with_no_layer": -1.273}, "r2SCAN": {"vacuum_step_hafnia_less_silica_eV": -0.86, "slab_gap_eV": 3.521, "highest_filled_state_shares": {"Si": 0.04, "O": 0.95, "Hf": 0.0, "Ba": 0.01, "Cs": 0.0}, "lowest_empty_state_shares": {"Si": 0.01, "O": 0.5, "Hf": 0.05, "Ba": 0.37, "Cs": 0.06}, "threshold_shift_V": -0.924, "largest_force_left_eV_per_angstrom": 0.074, "dopants": {"Ba": {"effective_coordination_number": 5.32, "oxygen_bond_angstrom": 2.692, "share_of_its_oxygens_on_Si": 0.54, "share_of_its_oxygens_on_Hf": 0.58}, "Cs": {"effective_coordination_number": 5.51, "oxygen_bond_angstrom": 3.005, "share_of_its_oxygens_on_Si": 0.67, "share_of_its_oxygens_on_Hf": 0.42}}, "Si_O_Si_bridges": 43, "oxygens_on_one_Si": 10, "O_O_bonds": 0}, "structure_from_the_learned_potentials": {"cell_angstrom": [10.5, 10.5, 30.0], "elements": "Si Si Si O O Si O Si O O O O O Si O Si O Si O O O Si O O Si O O O O O Si Si Si O Si Si O Si O O O O Si O Si O O O O O Si Si O O O Si Si O O O Si O O Si O O O O O O O O O O Hf O Hf Hf Hf O O Hf O O O O O O Hf Hf O Hf Hf O O Hf Hf O O Hf Hf Hf O O O Hf O Hf O Hf Hf O O O O O Hf O O Hf O O O O O O O O O O Hf O O O O O Hf O O Hf O O O Hf O O Ba Ba Ba Ba Cs Ba O Cs O O Ba O O", "tags": "011111111000010101011101111100100011001111100111110000000001000010010111211122221121122112212122121221212111221211121122111121211211222121222221111111111111111", "positions_angstrom": [[6.223, 4.49, 6.577], [5.481, 4.416, 9.392], [8.774, 2.307, 10.604], [5.546, 3.241, 10.486], [6.946, 0.045, 16.368], [2.6, 5.472, 9.854], [1.243, 4.654, 9.447], [10.357, 7.862, 11.993], [10.223, 7.207, 10.45], [4.187, 0.811, 5.927], [7.568, 8.087, 6.029], [6.368, 3.982, 8.105], [7.666, 4.291, 5.83], [5.423, 10.342, 16.013], [9.73, 7.758, 7.51], [4.675, 2.268, 11.446], [4.166, 2.169, 8.121], [7.163, 2.129, 13.143], [9.373, 4.705, 7.764], [7.887, 2.894, 11.842], [3.411, 2.893, 12.138], [3.599, 8.581, 14.499], [4.89, 8.663, 6.382], [3.616, 8.099, 12.951], [8.539, 10.459, 11.946], [6.354, 5.632, 9.991], [7.452, 7.639, 11.049], [9.593, 1.063, 11.279], [3.679, 10.112, 8.22], [10.27, 10.38, 7.237], [7.492, 0.178, 9.288], [9.988, 9.17, 8.251], [6.169, 7.696, 6.838], [6.127, 0.39, 8.402], [6.308, 7.293, 10.025], [4.178, 6.818, 12.05], [9.416, 6.224, 5.48], [9.2, 7.764, 5.975], [9.64, 3.56, 10.148], [2.953, 5.825, 11.43], [2.549, 9.795, 14.872], [9.449, 9.207, 12.304], [1.18, 7.887, 9.966], [8.571, 9.499, 8.928], [10.389, 3.931, 8.776], [7.282, 10.414, 10.905], [8.121, 1.692, 9.262], [4.825, 7.542, 10.712], [2.272, 6.959, 9.265], [7.205, 3.096, 14.395], [9.216, 4.729, 6.134], [3.746, 9.859, 6.6], [6.428, 7.874, 8.461], [5.076, 3.48, 5.972], [2.205, 9.547, 6.06], [0.645, 10.102, 5.904], [0.906, 2.618, 6.235], [0.977, 9.071, 8.871], [0.717, 1.18, 5.432], [3.927, 4.858, 9.134], [3.995, 2.358, 6.501], [5.842, 6.102, 6.539], [2.51, 2.918, 6.109], [4.596, 0.791, 8.883], [4.362, 0.959, 10.471], [0.59, 2.769, 7.855], [10.373, 3.712, 5.558], [1.371, 8.448, 11.511], [10.183, 8.895, 5.209], [7.997, 0.703, 13.299], [5.657, 1.778, 12.665], [5.117, 5.91, 12.989], [9.782, 4.628, 22.969], [4.597, 1.234, 15.694], [8.085, 4.74, 19.621], [9.682, 0.729, 19.128], [1.033, 0.493, 23.262], [6.282, 8.401, 24.359], [2.778, 3.155, 24.361], [6.282, 9.875, 22.97], [6.304, 0.836, 19.146], [9.763, 2.165, 20.546], [6.282, 1.903, 22.776], [1.043, 0.656, 21.038], [6.29, 8.786, 19.054], [4.53, 1.858, 24.734], [1.032, 1.863, 24.734], [4.633, 5.967, 21.118], [6.281, 2.141, 20.669], [9.782, 3.157, 24.361], [2.783, 9.878, 22.975], [9.831, 7.297, 20.597], [6.279, 3.154, 24.361], [9.558, 6.04, 19.016], [1.032, 7.111, 24.735], [9.785, 8.406, 24.363], [4.55, 9.934, 19.42], [2.782, 1.905, 22.776], [6.401, 6.088, 19.11], [4.532, 0.491, 23.261], [4.53, 5.74, 23.254], [8.011, 9.944, 19.5], [6.285, 7.152, 22.772], [1.044, 6.05, 21.091], [8.028, 1.858, 24.732], [2.695, 0.658, 16.672], [4.257, 3.217, 20.373], [0.898, 9.906, 19.288], [8.033, 7.108, 24.728], [1.031, 5.745, 23.258], [6.285, 7.413, 20.697], [1.028, 4.305, 24.788], [4.506, 0.738, 21.082], [1.097, 3.131, 20.392], [9.326, 3.345, 18.837], [4.53, 4.3, 24.782], [2.687, 1.975, 20.664], [6.431, 3.576, 19.208], [9.788, 1.908, 22.778], [2.783, 8.404, 24.361], [0.972, 8.496, 20.767], [3.085, 6.098, 19.017], [2.777, 8.889, 19.171], [7.981, 0.743, 21.097], [8.03, 4.301, 24.784], [2.823, 0.994, 18.843], [9.784, 9.878, 22.974], [8.044, 6.022, 21.182], [9.687, 8.752, 18.972], [6.281, 4.625, 22.969], [2.732, 7.322, 20.617], [1.989, 2.347, 16.135], [4.533, 7.106, 24.728], [2.781, 7.155, 22.774], [9.792, 7.157, 22.775], [1.083, 10.053, 17.203], [8.031, 5.74, 23.257], [4.55, 8.492, 20.877], [2.779, 4.628, 22.972], [8.032, 0.49, 23.261], [4.534, 9.548, 24.786], [8.03, 9.55, 24.787], [1.034, 9.554, 24.791], [4.706, 4.851, 19.259], [10.196, 6.967, 13.286], [5.119, 9.125, 14.916], [5.26, 7.158, 16.906], [7.698, 5.653, 12.455], [6.525, 2.624, 16.905], [1.067, 4.545, 18.365], [1.809, 0.61, 12.252], [0.732, 7.987, 15.725], [4.695, 4.572, 17.267], [9.653, 1.372, 15.932], [3.158, 7.326, 15.436], [4.46, 9.847, 17.29], [3.865, 3.765, 14.473], [8.046, 8.532, 20.918], [8.076, 3.274, 21.068]]}, "structure_after_r2SCAN": {"cell_angstrom": [10.5, 10.5, 30.0], "elements": "Si Si Si O O Si O Si O O O O O Si O Si O Si O O O Si O O Si O O O O O Si Si Si O Si Si O Si O O O O Si O Si O O O O O Si Si O O O Si Si O O O Si O O Si O O O O O O O O O O Hf O Hf Hf Hf O O Hf O O O O O O Hf Hf O Hf Hf O O Hf Hf O O Hf Hf Hf O O O Hf O Hf O Hf Hf O O O O O Hf O O Hf O O O O O O O O O O Hf O O O O O Hf O O Hf O O O Hf O O Ba Ba Ba Ba Cs Ba O Cs O O Ba O O", "tags": "011111111000010101011101111100100011001111100111110000000001000010010111211122221121122112212122121221212111221211121122111121211211222121222221111111111111111", "positions_angstrom": [[6.223, 4.49, 6.577], [5.467, 4.431, 9.364], [8.792, 2.275, 10.572], [5.447, 3.262, 10.458], [7.151, -0.588, 16.067], [2.608, 5.456, 9.75], [1.24, 4.675, 9.365], [10.297, 7.849, 11.956], [10.198, 7.203, 10.409], [4.187, 0.811, 5.927], [7.568, 8.087, 6.029], [6.368, 3.982, 8.105], [7.666, 4.291, 5.83], [5.609, 9.754, 15.763], [9.73, 7.758, 7.51], [4.589, 2.267, 11.403], [4.166, 2.169, 8.121], [7.125, 2.142, 13.064], [9.373, 4.705, 7.764], [7.844, 2.867, 11.755], [3.284, 2.809, 12.07], [3.631, 8.131, 14.377], [4.89, 8.663, 6.382], [3.523, 7.805, 12.813], [8.495, 10.437, 11.934], [6.402, 5.602, 9.961], [7.446, 7.642, 11.034], [9.575, 1.029, 11.282], [3.679, 10.112, 8.22], [10.27, 10.38, 7.237], [7.493, 0.174, 9.27], [9.988, 9.17, 8.251], [6.169, 7.696, 6.838], [6.127, 0.39, 8.402], [6.322, 7.26, 10.005], [4.193, 6.605, 11.935], [9.416, 6.224, 5.48], [9.2, 7.764, 5.975], [9.678, 3.529, 10.156], [2.971, 5.646, 11.326], [2.669, 9.383, 14.779], [9.4, 9.188, 12.318], [1.168, 7.887, 9.968], [8.571, 9.499, 8.928], [10.389, 3.931, 8.776], [7.253, 10.42, 10.878], [8.158, 1.672, 9.219], [4.817, 7.426, 10.644], [2.273, 6.977, 9.267], [7.212, 3.112, 14.312], [9.216, 4.729, 6.134], [3.746, 9.859, 6.6], [6.428, 7.874, 8.461], [5.076, 3.48, 5.972], [2.205, 9.547, 6.06], [0.645, 10.102, 5.904], [0.906, 2.618, 6.235], [0.977, 9.071, 8.871], [0.717, 1.18, 5.432], [3.947, 4.906, 8.992], [3.995, 2.358, 6.501], [5.842, 6.102, 6.539], [2.51, 2.918, 6.109], [4.596, 0.791, 8.883], [4.362, 0.925, 10.464], [0.59, 2.769, 7.855], [10.373, 3.712, 5.558], [1.313, 8.447, 11.514], [10.183, 8.895, 5.209], [7.917, 0.702, 13.262], [5.592, 1.851, 12.641], [5.168, 5.707, 12.842], [10.017, 3.962, 22.657], [4.812, 0.67, 15.467], [8.308, 4.089, 19.3], [9.889, 0.079, 18.848], [1.268, -0.173, 22.95], [6.517, 7.735, 24.047], [3.013, 2.489, 24.049], [6.517, 9.209, 22.658], [6.535, 0.194, 18.851], [9.988, 1.531, 20.233], [6.516, 1.237, 22.464], [1.278, 0.028, 20.744], [6.505, 8.142, 18.765], [4.765, 1.192, 24.422], [1.267, 1.197, 24.422], [4.871, 5.32, 20.809], [6.513, 1.484, 20.377], [10.017, 2.491, 24.049], [3.018, 9.212, 22.663], [10.064, 6.631, 20.28], [6.514, 2.488, 24.049], [9.771, 5.395, 18.685], [1.267, 6.445, 24.423], [10.02, 7.74, 24.051], [4.773, 9.314, 19.156], [3.017, 1.239, 22.464], [6.624, 5.44, 18.791], [4.766, -0.175, 22.949], [4.764, 5.074, 22.942], [8.235, 9.288, 19.197], [6.52, 6.486, 22.46], [1.276, 5.392, 20.754], [8.263, 1.192, 24.42], [2.921, 0.19, 16.478], [4.48, 2.592, 20.125], [1.116, 9.286, 19.046], [8.268, 6.442, 24.416], [1.266, 5.079, 22.946], [6.517, 6.761, 20.387], [1.263, 3.639, 24.476], [4.752, 0.104, 20.796], [1.32, 2.484, 20.04], [9.529, 2.687, 18.496], [4.765, 3.634, 24.47], [2.918, 1.369, 20.391], [6.633, 2.936, 18.937], [10.023, 1.242, 22.465], [3.018, 7.738, 24.049], [1.182, 7.852, 20.496], [3.336, 5.508, 18.706], [2.987, 8.268, 18.888], [8.202, 0.093, 20.79], [8.265, 3.635, 24.471], [3.133, 0.394, 18.6], [10.019, 9.212, 22.662], [8.28, 5.367, 20.863], [9.943, 8.094, 18.634], [6.516, 3.959, 22.657], [2.95, 6.696, 20.319], [2.188, 1.898, 15.995], [4.768, 6.44, 24.416], [3.016, 6.489, 22.462], [10.027, 6.491, 22.463], [1.284, 9.609, 17.011], [8.266, 5.074, 22.944], [4.777, 7.846, 20.581], [3.014, 3.962, 22.66], [8.266, -0.176, 22.949], [4.769, 8.882, 24.474], [8.265, 8.884, 24.475], [1.269, 8.888, 24.479], [4.931, 4.207, 18.998], [10.143, 6.899, 13.213], [5.218, 8.539, 14.699], [5.265, 6.589, 16.737], [7.722, 5.593, 12.408], [6.72, 2.017, 16.644], [1.309, 3.928, 18.03], [1.792, 0.533, 12.444], [0.725, 7.564, 15.658], [4.836, 3.926, 17.009], [9.876, 0.914, 15.809], [3.162, 6.847, 15.263], [4.663, 9.274, 17.048], [3.971, 3.518, 14.44], [8.293, 7.875, 20.595], [8.32, 2.636, 20.757]]}, "run_times": ["melt and quench of 2 cells with the learned potential PET-MAD, 64 runs (159 atoms): 1,975 to 6,452 s each on 4 vCPUs (AMD EPYC, Intel Xeon).", "r²SCAN relaxation, 127 runs (159 atoms): 155 to 1,009 s each on 16 vCPUs (AMD EPYC, Intel Xeon).", "HSE06 single point, 4 runs (159 atoms): 439 to 896 s each on 16 vCPUs (AMD EPYC, Intel Xeon).", "r²SCAN relaxation (159 atoms): 468 s on 16 vCPUs (AMD EPYC)."]}